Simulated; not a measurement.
{"step": "Ru(CO)4* → Ru(CO)3* + CO*", "covered_by": "NH*, 8 in the cell, or 7.9 a nm²", "face": "Ru(0001)", "about": "Part of a network of reactions for the thermal atomic layer deposition of Ru on itself. The slab was cut from the crystal at rev-vdW-DF2's lattice (a = 2.711, c = 4.276 Å), and is 6.4 Å thick, with its lowest 50% of atoms held. In rev-vdW-DF2's tests of this slab with Cl, CO and an adatom, a finer k-mesh than the energies' moved an energy of adsorption by up to 0.01 eV (0.5%), a wider cell (where the site was the same) by 0.01 eV (0.6%), and more held layers by 0.07 eV (3.3%), where the percentages are of those energies' mean size.", "method": "Plane-wave PAW DFT in our DFT code. rev-vdW-DF2 made the structures and vibrations, from starts that learned potentials proposed, and r²SCAN+rVV10, optB88-vdW and RPBE are single points on those structures. optB88-vdW is close kin to rev-vdW-DF2, so their agreement shows little. RPBE has no dispersion, so it binds large fragments too weakly, to the slab and to each other. A star marks what is adsorbed. Energies are electronic, with no zero-point energy unless they say so. PET-MAD ran with D3 dispersion. The slab is Ru64, with its lowest 32 atoms held, in a cell of 1.02 nm² by 25 Å, with a dipole correction. Its k-mesh is 2×2 shifted for structures and 3×3 shifted for energies, which are extrapolated from a Gaussian smearing of 0.2 eV. Each energy had a search for lower electronic states. rev-vdW-DF2's also tested for a magnet, and the other methods have spin only where it found one. In a bond or a structure the slab's atoms are marked (s) and the layer's (l), and z is from the slab's highest atom under the layer alone. Atoms count as bonded within 1.22 times the sum of their covalent radii plus 0.1 Å, and hollows of different stacking aren't told apart. Wavenumbers are with the slab held still, so by the reduced mass the stretch of a bond to one of its atoms is too low, by up to about half where that atom is much the lighter. The layer is held still too, so the stretch of a heavy atom's bond to one of its light atoms can be several times too low. The layer's copies are spectators, and whatever the equation names is added to them. Every structure has that same count, which stay whole on the slab but are arranged anew, and its energy is taken against the layer alone, as its own search arranged it, which needn't be the lowest way. What is added can squeeze the spectators into the rest of a small cell, which can cost more than on a wide face at this coverage. Only a metal atom that is added, bare or in a complex, may bond to spectators, and not if one of its ligands is their like. Any other bond to one counts as another species, and so as another step. Whether such a layer would form, or last at a process's temperature, isn't tested here. Each reactant and product is at its lowest found, in a cell of its own with the whole layer. But Ru(CO)4* was sought by landing the free molecule, so a lower form may lie behind a barrier. A path may pass through such a form, and the values still count from the given one.", "the_layer_alone_in_rev-vdW-DF2": {"copies_by_their_bonds": {"N to 3 Ru": 8}}, "search": "The learned potential PET-MAD began 18 scans and 40 guesses with the bonds half made, tried tops in 96 further arrangements of the spectators, and refined the lowest. DFT tried 3 of its lowest paths, and a lower one may exist. Moves between sites, of the spectators too, are taken to be faster than the step.", "known_errors": ["Against 15 barriers of small molecules on Ru, Rh, Ir and NiAl, derived from measurements (three are those of functionals that match molecular beams, one of them RPBE), the mean absolute error was 0.41 eV (46% of the mean size) in rev-vdW-DF2, 0.50 (55%) in r²SCAN+rVV10, 0.35 (39%) in optB88-vdW and 0.16 (18%) in RPBE. On average rev-vdW-DF2 put the 7 from the gas 0.56 eV (77%) too low, the 5 splittings on the surface 0.29 eV (31%) too low and the 3 recombinations 0.28 eV (22%) too high. In rev-vdW-DF2, 29 differences between them of over 0.2 eV (0.87 on average) were 58% off, and 86% had the right sign. So rev-vdW-DF2 missed our pass mark (0.2 eV and 25%, with differences under 50% off and 85% right in sign). RPBE met it. Trends between faces are barely tested. No measured case had a halogen, a precursor or a large ligand, or was on Mo or a silicide.", "In all 26 whole reactions that were checked against tabulated enthalpies (of metal halides, carbonyls and RuO₄), all four methods put the way from the gaseous precursor to the film too far uphill, by a mean 1.6 to 1.9 eV a molecule (47% to 57% of the mean size). Their spread doesn't show this error, and how it's shared among the steps is unknown.", "That check is of clean faces. Among spectators only two values were checked, water's binding among O on Ru and CO's barrier to burning among O on Rh (with 0.44 of a layer, against the measured 0.5), and the mean absolute error was 0.18 eV (20% of the mean size) in rev-vdW-DF2, 0.33 (37%) in r²SCAN+rVV10, 0.18 (21%) in optB88-vdW and 0.27 (30%) in RPBE. These are too few for a pass.", "A lower arrangement may exist. A fragment that is no step's reactant has seldom had such a start.", "Of 161 random states and tops on covered faces, a search twice as long from another seed found one lower by over 0.1 eV for 29 (18%), by 1.12 eV at most, and only a higher one for 25. It found one for 1 of the 2 that had none.", "In 14 random cases with no spin in the narrower cells, VASP's r²SCAN+rVV10 gave the saddles' heights over their two ends within 0.008 eV of this program's on average (1.0% of their mean size), and 0.04 eV at worst."], "outcome": "The top is a saddle that was converged on DFT's forces, with a negative curvature along its mode. DFT relaxations from its two sides gave the structures before and after it. Those could stop at 0.05 eV/Å, so either may be a shelf and no true minimum.", "top_above_the_reactants_eV": {"covered": {"rev-vdW-DF2": 0.18, "r²SCAN+rVV10": 0.36}, "clean": {"rev-vdW-DF2": 0.24, "r²SCAN+rVV10": 0.36, "optB88-vdW": 0.1, "RPBE": -0.13}}, "top_above_the_free_molecule_eV": {"covered": {"rev-vdW-DF2": -3.34, "r²SCAN+rVV10": -3.96, "optB88-vdW": -3.25, "RPBE": -1.1, "range": "2.86 eV, 98% of their mean size (0.71 eV without RPBE)", "signs": "agree"}, "clean": {"rev-vdW-DF2": -3.94, "r²SCAN+rVV10": -4.5, "optB88-vdW": -3.81, "RPBE": -2.25}}, "rise_of_the_top_from_the_clean_face_eV": {"rev-vdW-DF2": 0.6, "r²SCAN+rVV10": 0.54, "optB88-vdW": 0.56, "RPBE": 1.15, "range": "0.61 eV, 86% of their mean size (0.06 eV without RPBE)", "signs": "agree"}, "entrance": "PET-MAD pressed the molecule through the layer onto the slab and lifted it off in several ways, and DFT relaxed only the highest point of the lowest one or two, with the height of its centre held and springs that keep its bonds from stretching far, which can raise it. A point whose layer then moved by over 0.8 Å is passed over, so the easiest way in may be lower. It lay 3.3 Å from the slab, and at -0.70 eV against the free molecule in rev-vdW-DF2. So no clear barrier over the gas was seen, but the potential may hide one further in.", "rates": {"about": "By transition-state theory, at kT/h over the highest in free energy of the top and the two sides, with no tunnelling, diffusion or count of equivalent paths. Where two fragments meet, a constant is per site, and is to be multiplied by both coverages. The adsorbate's atoms vibrate harmonically on a rigid slab, with imaginary modes and those under 50 cm⁻¹ raised to that, which understates the entropy of what is loosely bound. They leave out the layer's own vibrations and the entropy of its arrangements. The products apart have no energy here, so no rise to them is counted.", "°C": [200, 300, 400], "forward": {"rev-vdW-DF2_zero_point_change_to_the_top_eV": -0.03, "rev-vdW-DF2_prefactor_over_the_top_at_300_°C_per_s": "6.1e+14", "log10_rate_constant_per_s": {"rev-vdW-DF2": [13.0, 13.1, 13.1], "r²SCAN+rVV10": [11.1, 11.8, 12.4], "optB88-vdW": [13.0, 13.1, 13.1], "RPBE": [13.0, 13.1, 13.1], "range": [1.9, 1.3, 0.7], "range_without_RPBE": [1.9, 1.3, 0.7]}}, "from_the_gas": {"about": "Of an ideal gas that is trapped at every collision, and then either leaves or takes this step, on 15 sites a nm². It assumes a free way to where the path begins, which may be a ready hole in the layer, so the real chance may be orders of magnitude lower.", "collisions_per_site_and_s_at_10_Pa": [5500.0, 5000.0, 4600.0], "log10_chance_per_collision_if_the_way_in_is_free": {"rev-vdW-DF2": [0.0, 0.0, 0.0], "r²SCAN+rVV10": [0.0, 0.0, 0.0], "optB88-vdW": [0.0, 0.0, 0.0], "RPBE": [-0.1, -0.7, -1.5], "range": [0.1, 0.7, 1.5], "range_without_RPBE": [0.0, 0.0, 0.0]}}}, "in_rev-vdW-DF2": {"apart": {"Ru(CO)4*": "Ru to 3 Ru; C to 3 Ru (×3); O to 1 Ru (×2)"}, "along_the_path": {"before": {"eV_against_the_top_on_the_structures_mesh": -0.26, "parting_Ru1–C6_Å": 2.08, "bonded": "Ru to 4 Ru; C to 1 Ru; C to 3 Ru; O to 1 Ru"}, "top": {"eV_against_the_top_on_the_structures_mesh": 0.0, "parting_Ru1–C6_Å": 2.6, "bonded": "Ru to 3 Ru; C to 1 Ru; C to 3 Ru"}, "after": {"eV_against_the_top_on_the_structures_mesh": -0.39, "parting_Ru1–C6_Å": 3.62, "bonded": "Ru to 3 Ru; C to 1 Ru; C to 3 Ru"}}, "at_the_top": {"bonds_to_the_slab_Å": {"Ru1–Ru(s)": [2.62, 2.68, 2.83], "C4–Ru(s)": [2.15], "C6–Ru(s)": [1.98, 2.18, 2.52]}, "own_bonds_Å": {"Ru1–C2": 1.89, "C2–O3": 1.16, "Ru1–C4": 1.97, "C4–O5": 1.19, "C6–O7": 1.21, "Ru1–C8": 1.89, "C8–O9": 1.17}, "bader_charge_e": -0.92, "bader_charges_e": {"Ru1": 0.54, "C2": 0.9, "O3": -1.14, "C4": 0.72, "O5": -1.14, "C6": 0.57, "O7": -1.09, "C8": 0.86, "O9": -1.14}, "work_function_eV": {"the_layer_alone": 3.14, "with_it": 4.62}, "wavenumbers_cm-1": "189i 34 46 57 72 76 86 91 154 162 197 230 328 361 372 379 407 433 464 473 490 523 551 1627 1723 1894 1947", "to_the_nearest_spectators_Å": ["O5–H(l) 2.32", "O9–H(l) 2.69", "O3–H(l) 2.70"], "structure_Å": "Ru1 0.00 0.00 2.06; C2 0.57 1.19 3.41; O3 0.88 2.00 4.19; C4 -1.80 0.79 2.11; O5 -2.62 1.13 2.91; C6 2.54 0.00 1.53; O7 3.21 0.38 2.46; C8 -0.40 -1.51 3.11; O9 -0.70 -2.46 3.72; Ru(s) -0.45 -1.39 -0.18; Ru(s) -1.68 0.90 -0.03; Ru(s) 0.96 0.98 -0.17; Ru(s) 3.61 0.96 -0.12; Ru(s) 2.23 -1.34 0.10; H(l) -4.42 2.44 2.29; H(l) -2.92 -2.88 2.26; H(l) 0.97 3.89 2.27"}}, "notes": ["On the clean face, the Ru–O distance is already 2.52 Å in the minimum before the saddle, which is past what counts as a bond. ", "Where a top lies below the reactants or the products, the barrier is only the rise to the higher of those."], "doubts": ["Some of these results are doubtful; see the notes after them."], "notes_on_the_results": {"doubts": ["Ru(CO)4* has a ligand that touches its Ru only by another atom than the usual C, which is 2.58 Å away.", "Ru(CO)4* on the clean face has a ligand that touches its Ru only by another atom than the usual C, which is 2.64 Å away.", "In rev-vdW-DF2 1 of 5 starts of Ru(CO)4* on the clean face didn't stay as they were. The lowest of those became Ru(CO)3* + CO*, 0.22 eV above the given state, which may be short-lived.", "On PET-MAD 18 of 112 starts of Ru(CO)4* on the clean face broke up, so it may split as it lands. Its state is only the lowest that stayed whole."]}, "run_times": ["a search for a fragment's layers with the learned potential PET-MAD (104 atoms): 1,012 s on 16 vCPUs (AMD EPYC).", "anneals by molecular dynamics, and relaxations with a learned potential, and not DFT (80 atoms): 94 s on one shared H100.", "relaxations with a learned potential, and not DFT (80 atoms): 1 s on one shared H100.", "rev-vdW-DF2 relaxation of a slab in our DFT code, 5 runs (80 atoms): 38 to 109 s each on 16 vCPUs (AMD EPYC, Intel Xeon).", "rev-vdW-DF2 single point on a slab in our DFT code, with a search for lower electronic states, 4 runs (80 to 89 atoms): 22 to 336 s each on 16 vCPUs (AMD EPYC).", "a search for a fragment's poses with the learned potential PET-MAD (73 atoms): 1,491 s on 16 vCPUs (AMD EPYC).", "a search for a step's saddles with the learned potential PET-MAD, 2 runs (73 to 89 atoms): 1,505 to 1,913 s each on 16 vCPUs (AMD EPYC).", "a search for a fragment's poses among spectators with the learned potential PET-MAD (89 atoms): 856 s on 16 vCPUs (AMD EPYC).", "rev-vdW-DF2 search for a saddle and its ends in our DFT code, with the learned potential PET-MAD choosing the steps (89 atoms): 928 s on 16 vCPUs (AMD EPYC).", "r²SCAN+rVV10 single point on a slab in our DFT code, with a search for lower electronic states, 2 runs (80 to 89 atoms): 111 to 159 s each on 16 vCPUs (AMD EPYC).", "optB88-vdW single point on a slab in our DFT code, with a search for lower electronic states, 2 runs (80 to 89 atoms): 38 to 49 s each on 16 vCPUs (AMD EPYC).", "RPBE single point on a slab in our DFT code, with a search for lower electronic states, 2 runs (80 to 89 atoms): 38 to 165 s each on 16 vCPUs (AMD EPYC, Intel Xeon).", "rev-vdW-DF2 force constants of an adsorbate by finite differences in our DFT code, 2 runs (89 atoms): 418 to 630 s each on 16 vCPUs (AMD EPYC, Intel Xeon)."]}